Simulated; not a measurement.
{"formula": "Nb2MnFe", "space_group": "Fm-3m", "property": "optical response and colour of a metal", "method": {"name": "r²SCAN", "program": "dft", "known_error": "In our tests on 21 metals, its reflectance near 633 nm missed the measured one by 4 percentage points in the median, but by 19 to 28 in copper, TiN and AuAl₂, and in an earlier test by 38 in VN."}, "notes": ["The spectrum is that of independent particles, without local fields or spin–orbit coupling. The free electrons' damping isn't calculated, but taken as 0.1 eV. The transitions between bands are smeared by 0.1 eV, and their lifetimes, which would smooth peaks and dips, are left out.", "A reflectance is a flat surface's at normal incidence, and the colour is that of its mirror reflection in daylight. They and ε are means over polarisations. The film is free-standing and has that mean ε, and the sunlight is AM1.5G. The sphere is far smaller than the wavelength, and a value for a range is a mean over photon energy.", "These are the figures of the magnetic order that is given, and can change much with that order. The plasma energy and colour can be far off if the moments are false. Its magnetic order, with its orbitals, has less symmetry than the structure, and so adds to any difference between polarisations. Domains, or warmth, would average that part out.", "The lowest plasmon is taken as the first energy at which ε₁ rises through zero with an ε₂ under 2, or under 5 if that zero is sharp. The strongest peak of energy loss can lie far higher. Over 8 eV ε₁ often grazes zero, so the plasmon can be many eV wide, and another zero could have counted. Its energy hasn't been tested against measurement.", "The remaining notes are on the crystal's structure and ground state.", "r²SCAN puts the magnetic metals Cr, Fe and Co too low in energy beside many of their compounds, so one that has been made can seem unstable, most of all where that element is among its competing phases.", "r²SCAN can give a metal moments that are too large, or that the real one lacks, and can choose the wrong order."], "structure": {"cell": {"a": 6.125}, "sites": [["Nb", "8c", 0.25, 0.25, 0.25], ["Mn", "4a", 0, 0, 0], ["Fe", "4b", 0.5, 0.5, 0.5]], "relaxed_in": "r²SCAN", "starting_structure": "a calculated one from the Alexandria database"}, "values": {"unscreened_plasma_energy_of_free_electrons_eV": 4.03, "lowest_plasmon_eV": 21.03, "interband_onset_eV": null, "reflectance_percent": {"450 nm": 58, "550 nm": 63, "633 nm": 62, "650 nm": 61}, "permittivity_at_633_nm": {"ε1": 6.6, "ε2": 39}, "interband_ε2": {"0.5 eV": 71, "0.75 eV": 47, "1 eV": 45, "1.25 eV": 36, "1.5 eV": 39, "2 eV": 39, "3 eV": 23, "5 eV": 16}, "colour_CIELAB": {"L*": 83, "a*": -1, "b*": 4, "C*": 4}, "sunlight_absorbed_by_an_opaque_piece_percent": 38, "daylight_through_a_10_nm_film_percent": 12, "width_of_hyperbolic_range_eV": null, "absorption_of_a_small_sphere_in_water_um2_per_um3": {"400 to 700 nm": 9.0, "700 to 1350 nm": 3.2}, "mean_interband_ε2_from_800_to_2500_nm": 46}, "ground_state": {"method": "r²SCAN", "program": "dft", "energy_above_hull_meV_per_atom": 102, "magnetic_order": "antiferromagnetic"}, "notes_on_the_results": {"notes": ["The free electrons' plasma energy is 4.03 eV (4.1 along a, 4.1 along b and 3.9 along c). The mean ε₁ first rises through zero at 0.79 eV, but with an ε₂ of 49 that is too damped to count as a plasmon. The lowest zero that is sharp, or has little loss, is the plasmon at 21.03 eV.", "The mean ε₂ of the transitions between bands is already over 1 at 0.3 eV, the lowest energy that is looked at, so no onset is given. A clear window, in which it stays under 1 just above the plasmon, is looked for only where the plasmon lies under 5 eV.", "The absorption of a small sphere of it in water has no strong, clear peak between 0.5 and 5 eV, but rises to 29 μm² per μm³ by 5 eV. The sphere's plasmon needs ε₁ near −3.5 and a small ε₂.", "From 2.09 eV to 2.16 eV, ε₁ is negative for one polarisation and positive for another, and that is the widest of several such stretches. But to count as hyperbolic it has to be larger in size than ε₂ in both, and no such range is 0.05 eV wide. Within that stretch it comes nearest at 2.13 eV, where ε is −2.0 + 38i along a and 1.9 + 41i along c.", "The order of its spins splits polarisations that the structure makes alike, so its contrast between polarisations and any hyperbolic range may owe something to that order, and aren't given as values."]}, "run_times": {"this_property": ["r²SCAN single point with independent-particle optics (8 atoms, 2,048 k-points, 135 bands, k·p interpolation between the k-points, spin-polarised): 2.2 min on 16 vCPUs (AMD EPYC)."]}}